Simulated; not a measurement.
{"material": "Co₃Sn₂ with Pd on 6 of 12 Co sites and Ga on 2 of 8 Sn sites", "family": "alloyed compounds of solder joints and wire bonds", "design": {"compound": "Co3Sn2", "pad_additive": "Pd", "pad_percent": 50, "solder_additive": "Ga", "solder_percent": 30}, "method": "r²SCAN with PAW at 550 eV and 0.25 eV of Methfessel–Paxton smearing, on a k-mesh that stands for a block about 54 Å wide (80 Å for cells of up to eight atoms). The cell and atoms are relaxed within their starting symmetry, from a measured structure or a listed one that a learned potential may have relaxed. Additives sit where the learned potential PET-MAD, by relaxing candidates, finds them lowest. The elements and rivals were relaxed beforehand in the same way. Where a crystal has no moments and its bands overlap by under 0.4 eV, its gap is given too, in r²SCAN and HSE06, without spin–orbit coupling.", "check_against_measurements": {"summary": "For plain compounds the change of volume passed its check against diffraction, where differences between two missed by 1.6 percentage points (root mean square, 106 crystals), or 2.1 for those of Fe and Co (19). So did an additive's effect on it in alloys without Fe or Co, missing by 0.8 in 10 series. The heat was compared with calorimetry on 52 crystals, and on 11 additions, whose effects it missed by 3.7 kJ for each mole of atoms, against a bar of 2.5, and the energy above rivals is unchecked.", "properties": {"change of volume": {"bar": "missed, with an error in an additive's effect of 1.01 percentage points in alloys with Fe or Co, the only ones that missed, against a bar of 1 and 1.7 for predicting no change", "least_change_taken_as_resolved": "2.2 percentage points"}, "heat of reaction": {"bar": "missed, with an error in a change of 11 kJ for each mole of atoms, against a bar of 8 and 27 for predicting no change", "least_change_taken_as_resolved": "11.1 kJ/mol of atoms"}}}, "no_result": "The electrons did not reach self-consistency.", "run_times": ["search of arrangements with the learned potential PET-MAD (20 atoms): 78 s on 16 vCPUs (AMD EPYC).", "a step, with no result: 1,684 s on 16 vCPUs (AMD EPYC)."]}